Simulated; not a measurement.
{"what": "Modifying a surface, as before an etch: O replaced by 2 F, on a rearranged form of fluorinated monoclinic HfO₂(-111), with F", "coverage": "2 exchanges in the cell, which is 1.5 per nm², or 2/3 for each (1×1) cell of the unreconstructed face", "series": "The coverage changes, through 1, 2, 3, 4 and 6 in the cell.", "method": "Plane-wave PAW DFT in our DFT code, with a smooth cutoff centred on 570 eV, a Γ-centred 2×2 mesh, a dipole correction, and Gaussian smearing of 0.02 eV, extrapolated to zero. Slabs and gases were relaxed in r²SCAN+rVV10. RPBE, rev-vdW-DF2 and HSE06 are single points on the r²SCAN+rVV10 structures and lattice, and of those only rev-vdW-DF2 has dispersion. The cell keeps the untreated lattice, so a modified layer can be strained. Energies have no zero-point, thermal or spin–orbit terms, and none is a barrier. Each slab's energy had a search for lower electronic states, spin-polarised ones included (a lighter one in HSE06). Each gas is the lowest of a few shapes, in each functional's own lowest spin, which needn't be the measured ground state.", "starting_surface": "Hf₃₆F₄₈O₄₈, over 131.0 Å². The slab was cut from the bulk crystal, with 3 trilayers, of which the lowest is held. Some of the top layer's O were each exchanged for two F, at places that were sought with the learned potential PET-MAD and ranked in r²SCAN+rVV10. That layer is an oxyfluoride, with about a quarter of the F below the surface. Its back has the same ending, which is held too. All that, and any count in its name, describes the surface as it was first made. A further search with nothing added, on learned potentials and then in DFT, found a rearranged form, which is the start here. Its energy against the first, in eV a cell, is -1.99 in r²SCAN+rVV10, -4.45 in RPBE and -2.62 in rev-vdW-DF2. Back bonds broken: 9 Hf–O and 16 Hf–F. New ones: 8 Hf–F and 11 Hf–O. Some F has gone into the slab, down to 2.5 Å under the first form's top cation. Atoms other than H, N, O, S and halogens that lie over 1.2 Å from the first places that they best match: 1 Hf (up to 6.4 Å; 1 lifted, by up to 2.9). Its top, from which heights count, lies 2.3 Å above the first form's. A real surface needn't have this form.", "search": "Basin hopping with short anneals, on the learned potentials PET-MAD-XS and PET-MAD-S (1.6), which have no spin, tried 4,362 structures, with the added atoms on the surface, in its bonds and beneath it. From the lowest, 200 more were tried on another learned potential. The lowest from a search that began on the surface as it was first made was a start and a candidate too. The lowest structures on like materials were also tried here, first on a learned potential. The surface's own atoms could move, but none was added or lost beyond the exchange, which fixes only the net composition. A structure didn't count if a molecule had come off, if two like added atoms had bonded, if one lay among the held atoms, or if it stood over 6 Å above the starting top. DFT calculated 19 of them and relaxed 17, with PET-MAD-S choosing the optimiser's steps. The lowest in this cell needn't be the real surface's form, nor one that it can reach.", "known_errors": "This surface's values haven't been checked against measurements. On elemental metals, r²SCAN+rVV10 overbound 14 measured adatoms by a mean 12% of their bonds (0.41 eV), and RPBE erred by 5%. Against nine measured enthalpies of reactions among main-group gases, the bare electronic energies were off by a mean 2% (0.16 eV) in r²SCAN+rVV10, 8% in RPBE, 5% in rev-vdW-DF2 and 2% in HSE06. Against four of tungsten's fluorides, which also lack spin–orbit coupling, r²SCAN+rVV10 overbound by a mean 7% (0.9 eV). Removal energies haven't been checked against measurements, and aren't etch rates. They can jump by several eV between coverages, with how well the hole heals. Of about 1,600 whose remaining atoms another calculation also reached, a fifth were over 10% lower with the rest in its lowest known form. RPBE's removal energies can be far below the others'. In one test each on Si, TiN and HfO₂, relaxing the slabs in RPBE at its own volume raised them by 1, 5 and 19% (up to 0.65 eV), which closed under a fifth of that difference. A second search, twice as hard and from another seed, ended over 0.05 eV a cell above or below the first in 3 of 78 plain overlayers, and in 33 of 76 rebuilt layers. Those 33 differed by a median 3% of the mean reaction energy (0.04 eV), and four by over 10%. On the same structures and one k-point, VASP differed from our DFT code by a mean 0.7% in both 173 reaction energies (0.01 eV) and 100 removal energies (0.03 eV). Lower structures can still have been missed. A rebuilt layer's shift of levels depends on the structure that its search ended in, which all the methods share. In 76 such layers a second search moved it by a mean 22% (0.24 eV) in r²SCAN+rVV10, and by up to 2 eV, with a change of sign. It moved 78 plain overlayers' shifts by a mean 4%, and seven of those by 0.05 to 0.5 eV.", "lowest_structure_in_r²SCAN+rVV10": "Back bonds broken in the cell, besides those of the atoms that were exchanged: 3 (2 of them to the starting surface's bridging OH, NHₓ or F). Added atoms that lie beneath a neighbour: 1. Atoms other than H, N, O, S and halogens that lie over 1.2 Å from the starting places that they best match: 2 Hf (up to 2.7 Å).", "reaction_energies_eV (negative is downhill)": [{"reaction": "O(surface) + 2 HF(g) → 2 F(surface) + H₂O(g)", "mean_from_the_starting_surface": {"r²SCAN+rVV10": -1.32, "RPBE": -1.21, "rev-vdW-DF2": -1.17, "HSE06": -1.26}, "methods_on_its_sign": "they agree", "mean_from_1_to_2_in_the_cell": {"r²SCAN+rVV10": -1.33, "RPBE": -1.34, "rev-vdW-DF2": -1.23, "HSE06": -1.34}}, {"reaction": "O(surface) + F₂(g) → 2 F(surface) + 1/2 O₂(g)", "mean_from_the_starting_surface": {"r²SCAN+rVV10": -4.46, "RPBE": -4.25, "rev-vdW-DF2": -4.17, "HSE06": -4.46}, "methods_on_its_sign": "they agree"}], "taking_off_an_atom": {"about": "The energy to take one atom of the surface into the gas, alone or with ligands from within 5 Å. PET-MAD-S ranked up to 12 unlike atoms that have enough within that reach, mostly with only their own and the nearest others, and DFT relaxed what the easiest of those left behind. That had no further search, so each value is an upper bound on its reaction's energy in this cell. A lone atom was taken from a modified site. Bonds and moves are net changes, since a like atom can drop into the hole. Only these products were tried.", "from_this_surface": [{"leaves_as": "HfF₄(g)", "its_unpaired_electrons_in_r²SCAN+rVV10": 0, "energy_eV": {"r²SCAN+rVV10": 2.74, "RPBE": 1.19, "rev-vdW-DF2": 2.22, "HSE06": 2.05}, "methods_on_the_sign": "they agree", "bonds_cut": {"Hf–F": 3}, "its_ligands": "It had 4 of its 4 ligands already.", "atoms_tried": 2, "largest_move_of_the_rest_Å": 0.25}]}, "the_modified_layer": {"about": "All in r²SCAN+rVV10, as means over each group. For the surface's own atoms, two numbers are the values before and after the modification. Bonds are judged by distance. A back bond joins two of the starting surface's atoms, other than H and terminal groups, and counts as broken once it's 25% longer or another atom has gone into it. ICOHP (more negative for a stronger covalent bond, and not a bond energy) and the bond order ICOBI come from our DFT code's own, still provisional projection, and compare only between bonds of the same elements. Bader's charges are left out where their basins are in doubt. Löwdin's depend on the projection, and show only trends. The starting surface already has atoms like the added ones, so which count as added, here and in the structure, goes only by matching their places, and differs from the net change. That also counts any contact that has only slipped across our limit for a bond, with hardly a move.", "added_atoms": [{"atoms": "2 F, bonded to 2 Hf", "height_over_those_Å": 0.51, "Bader_charge_e": -0.76, "Löwdin_charge_e": -0.43, "F–Hf": {"length_Å": 2.124, "range_Å": [2.06, 2.15], "ICOHP_eV": -3.94, "ICOBI": 0.4}}, {"atoms": "1 F, bonded to 3 Hf, with at least one of those over 0.6 Å above it", "height_over_those_Å": -0.29, "Bader_charge_e": -0.8, "Löwdin_charge_e": -0.48, "F–Hf": {"length_Å": 2.317, "range_Å": [2.15, 2.49], "ICOHP_eV": -2.58, "ICOBI": 0.26}}, {"atoms": "1 F, bonded to 1 Hf", "height_over_those_Å": 1.82, "Bader_charge_e": -0.66, "Löwdin_charge_e": -0.39, "F–Hf": {"length_Å": 1.868, "ICOHP_eV": -7.67, "ICOBI": 0.94}}], "net_change_in_the_count_of_F_atoms, by_their_bonds_to_atoms_other_than_H": {"F with 1": -1, "F with 2": 5}, "lowest_and_highest_added_atom_over_the_starting_top_Å": [-5.75, -0.94], "mean_distance_to_the_nearest_like_added_atom_Å": {"F": 3.48}, "the_surface's_atoms": [{"atoms": "5 Hf, bonded to 1 F of the added atoms", "rise_Å": 0.25, "Bader_charge_e": [2.77, 2.79], "change_of_Löwdin_charge_e": 0.05, "back_bonds_an_atom": {"before": 6.8, "kept": 5.6, "broken": 0.4, "lost_in_the_exchange": 0.8}, "kept_back_bonds": {"to": "F, O", "length_Å": [2.162, 2.163], "ICOHP_eV": [-4.06, -4.18], "ICOBI": [0.464, 0.485]}}, {"atoms": "1 Hf, bonded to 3 F of the added atoms", "rise_Å": 0.35, "Bader_charge_e": [2.79, 2.86], "change_of_Löwdin_charge_e": 0.1, "back_bonds_an_atom": {"before": 6.0, "kept": 4.0, "lost_in_the_exchange": 2.0}, "kept_back_bonds": {"to": "F, O", "length_Å": [2.172, 2.165], "ICOHP_eV": [-3.68, -3.85], "ICOBI": [0.4, 0.421]}}], "broken_back_bonds_in_the_cell": 3}, "levels_eV": {"about": "The edges are the highest filled and lowest empty levels on the mesh, from the vacuum over the top face. The whole slab's are often states of its untreated back, so the upper half's take only levels with a third or more of their weight above about the starting slab's middle, and can jump by 1 eV or more as a level crosses that share. They are a thin slab's, which may be surface states, and aren't the bulk's ionisation energy or electron affinity.", "edges": {"r²SCAN+rVV10": {"before": {"whole_slab": [-9.97, -5.12], "upper_half": [-9.97, -4.01]}, "after": {"whole_slab": [-10.17, -5.3], "upper_half": [-10.17, -4.63]}}, "HSE06": {"before": {"whole_slab": [-10.9, -4.87], "upper_half": [-10.9, -3.67]}, "after": {"whole_slab": [-11.1, -5.03], "upper_half": [-11.1, -4.3]}}}, "rise_of_the_vacuum_level_over_the_held_atoms'_potential": {"r²SCAN+rVV10": 0.23, "RPBE": 0.23, "rev-vdW-DF2": 0.23, "HSE06": 0.22}}, "other_structures": {"others_that_r²SCAN+rVV10_relaxed_to_within_0.01_to_0.2_eV_a_cell": 4, "some_with_other_sites_or_bonds (which needn't be the next lowest)": [{"r²SCAN+rVV10_energy_above_this_one_eV_a_cell": 0.01, "added_atoms": "1 F bonded to 1 Hf; 1 F bonded to 2 Hf; 1 F bonded to 3 Hf; 1 F bonded to 3 Hf, with at least one of those over 0.6 Å above it. Broken bonds of the surface's own: 5. New ones: 1."}]}, "structure": {"about": "Relaxed in r²SCAN+rVV10, in Cartesian Å, and without its 51 deepest atoms.", "cell": [[11.87, 0.0, 0.0], [-4.945, 11.033, 0.0], [0.0, 0.0, 30.0]], "added": ["F 3.25 3.52 14.17", "F -2.83 10.82 11.98", "F 5.80 1.30 10.89", "F 0.42 10.20 9.35"], "others": ["F 5.06 9.34 15.15", "F 7.29 7.40 14.86", "F -4.10 10.30 14.59", "Hf 6.56 8.95 14.07", "F 4.41 0.24 13.21", "F -1.38 3.66 13.18", "F 5.27 7.69 12.84", "F 5.79 10.34 12.54", "F 5.51 3.46 12.50", "Hf 3.63 3.65 12.34", "F 7.88 8.61 12.31", "F 1.71 4.64 12.24", "F 8.15 3.26 11.98", "F 1.94 7.39 11.75", "F 1.02 9.88 11.69", "F 6.67 6.06 11.69", "F 0.33 2.47 11.66", "F 9.41 5.39 11.43", "Hf 4.16 0.00 11.37", "O 3.25 1.91 11.37", "Hf -1.51 3.50 11.33", "O 3.82 5.44 11.33", "O 3.99 9.00 11.05", "F -1.46 9.08 11.03", "O 9.62 1.58 10.98", "Hf 4.90 7.07 10.93", "Hf 5.15 10.67 10.64", "F -0.14 4.94 10.56", "Hf -3.50 9.41 10.52", "Hf 1.83 5.72 10.47", "Hf 7.64 2.08 10.41", "F 6.34 8.72 10.41", "O 0.22 0.09 10.28", "Hf 2.17 9.01 10.27", "Hf 1.57 1.70 10.22", "Hf 7.83 5.53 10.13", "F 6.49 3.83 10.03", "O 7.97 0.03 9.90", "O 2.23 3.74 9.80", "O -3.28 7.41 9.78", "F 0.75 7.58 9.70", "O -2.25 11.02 9.62", "O 8.90 3.68 9.62", "O 3.21 7.15 9.59", "O 5.99 6.35 9.34", "F -0.31 2.65 9.33", "O 5.12 10.23 8.62", "F 4.43 2.76 8.61", "F -1.21 6.41 8.57", "O 7.23 1.93 8.31", "O -3.94 9.34 8.27", "O 1.57 5.60 8.25", "O 2.38 9.20 8.10", "O 1.71 1.84 8.07", "O 8.04 5.53 8.00", "Hf 2.71 3.80 7.80", "Hf 8.37 0.08 7.78", "Hf -2.89 7.50 7.76", "O -1.53 9.03 7.62", "O 9.63 1.69 7.58", "O 4.00 5.33 7.55", "Hf -2.67 10.87 7.52", "Hf 2.91 7.16 7.51", "Hf 8.53 3.51 7.51", "Hf 5.95 5.98 7.33", "Hf 0.37 9.64 7.28", "O 4.84 7.77 7.26", "O 4.23 0.40 7.25", "Hf -0.31 2.28 7.25", "O -1.39 4.08 7.24", "Hf 6.14 9.34 7.11", "Hf 5.51 1.95 7.04", "Hf -0.11 5.63 7.03", "O 6.47 3.93 6.81", "O 0.21 0.27 6.79", "O 0.86 7.62 6.79", "O 7.25 7.56 6.53", "O 6.61 0.19 6.49", "O 1.00 3.85 6.48"]}, "run_times": ["r²SCAN+rVV10 relaxation of the starting surface in our DFT code, with other functionals' single points, 2 runs (132 atoms): 1,160 to 6,216 s each on 16 vCPUs (AMD EPYC, Intel Xeon).", "r²SCAN+rVV10 relaxations of a gas in our DFT code, with other functionals' single points, 5 runs (2 to 5 atoms): 143 to 1,851 s each on 8 vCPUs (AMD EPYC).", "r²SCAN+rVV10 relaxations with the treatment undone, in our DFT code (132 atoms): 776 s on 16 vCPUs (Intel Xeon).", "HSE06 single points in our DFT code, from r²SCAN+rVV10's states, 2 runs (129 to 132 atoms): 3,388 to 4,507 s each on 32 vCPUs (Intel Xeon).", "basin hopping on the learned potentials PET-MAD-XS and PET-MAD-S (1.6), 2 runs (134 atoms): 1,571 to 1,999 s each on 16 vCPUs (AMD EPYC).", "random changes to structures, with no calculation: 8 s on 4 vCPUs (AMD EPYC).", "relaxations with a learned potential, and not DFT, 2 runs (134 atoms): 2 to 41 s each on one shared H100.", "r²SCAN+rVV10 relaxations of a coverage's candidates in our DFT code, with other functionals' single points (134 atoms): 8,575 s on 16 vCPUs (AMD EPYC).", "r²SCAN+rVV10 relaxations of the surfaces that products leave behind, in our DFT code, with other functionals' single points (129 atoms): 3,285 s on 16 vCPUs (Intel Xeon)."]}